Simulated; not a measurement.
{"formula": "Cs2TiCl6", "space_group": "Fm-3m", "property": "electric field gradients and quadrupole couplings", "method": {"name": "r²SCAN+rVV10", "program": "dft", "known_error": "In our tests on 74 crystals, 83 quadrupole couplings of various elements lay typically 10% from the measured ones, and within 25% four times in five, though small ones can be far off."}, "notes": ["The gradients are for atoms at rest. Vzz is the tensor's principal value of largest size. A coupling is the size of eQVzz/h, for the isotope's tabulated quadrupole moment Q (Stone, IAEA, INDC(NDS)-0833, 2021).", "The remaining notes are on the crystal's structure and ground state.", "The gap of a halide in r²SCAN+rVV10 is typically 25 to 35% too narrow, by our tests."], "values": {"sites": {"Cs": {"Vzz_1e21_V_per_m2": 0.0}, "Ti": {"Vzz_1e21_V_per_m2": 0.0}, "Cl": {"Vzz_1e21_V_per_m2": 7.86, "asymmetry": 0.0, "Vzz_axis": "along ⟨100⟩ (towards a neighbouring Ti)", "isotope": "35Cl", "quadrupole_coupling_size_MHz": 15.5, "highest_NQR_line_MHz": 7.76}}}, "structure": {"cell": {"a": 10.149}, "sites": [["Cs", "8c", 0.25, 0.25, 0.25], ["Ti", "4a", 0, 0, 0], ["Cl", "24e", 0.2318, 0, 0]], "relaxed_in": "r²SCAN+rVV10", "starting_structure": "a measured one from the Crystallography Open Database"}, "ground_state": {"method": "r²SCAN+rVV10", "program": "dft", "energy_above_hull_meV_per_atom": 0, "magnetic_order": "none"}, "notes_on_the_results": {"notes": ["Among the atoms of Cl, Vzz lies along 3 different directions.", "By Löwdin's projections, Cl's p orbital along the axis of Vzz holds 1.72 electrons, and the two across it 1.83 each on average. These counts move charge from anions to cations, so they compare only between sites with like neighbours, and to about 0.03 electron. In our tests an imbalance of under 0.2 electron followed the gradient poorly."]}, "run_times": {"this_property": ["r²SCAN+rVV10 single point with electric field gradients (9 atoms, 6×6×6 k-mesh): 8 s on 4 vCPUs (AMD EPYC).", "r²SCAN+rVV10 single point (9 atoms, 6×6×6 k-mesh): 10 s on 4 vCPUs (AMD EPYC).", "Together these used 72 vCPU-seconds."]}}